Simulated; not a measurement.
{"material": "rutile TiO₂ with 1 Hf for Ti in 8 formula units, as a (101) film clamped to the lattice of IrO₂", "wanted": "its permittivity, soft modes and gap, as a capacitor's dielectric", "series": ["rutile TiO₂ with 1 M for Ti in 8 formula units, as a (101) film clamped to the lattice of IrO₂: M changes", "rutile TiO₂ with 1 Hf for Ti in 8 formula units, as a (hkl) film clamped to the lattice of IrO₂: the film's plane changes", "rutile TiO₂ with 1 Hf for Ti in 8 formula units, as a (101) film clamped to the lattice of an electrode: the electrode changes"], "method": "Plane-wave PAW DFT in VASP 6.6.1 (a patched build, r10), at 0 K and without spin, in a neutral periodic cell, Ti₇HfO₁₆. It has a cutoff of 600 eV, mostly the GW potentials, a correction for Pulay stress, and 16 k-points, moved a quarter of a step off Γ. The learned potential PET-MAD searched for distortions from 33 shaken starts, and PBEsol relaxed its lowest 2 minima and went on from the lowest. Each functional relaxed the atoms and the lattice itself, and went on downhill wherever a vibration at Γ was unstable, alone or with a strain, whose stiffness was taken from the learned potential. So only distortions with this cell's period were tried. The film is a bulk cell with no surfaces, which can stretch and shear out of its plane. Its strain is counted from the stress-free cell's lattice in the same functional, with the shear that its dopants' order gives it, and is positive in tension. The electrode gives only its lattice, which is relaxed in that functional without spin. The misfit is between the two crystals' lattices, each averaged to its ideal phase's symmetry. Force constants are by central differences: along all 69 directions in PBEsol, and along the soft and polar ones (12 in r²SCAN+rVV10 and 15 in the LDA) in the others, with PBEsol's between the rest. Optical permittivities and Born charges are by perturbation theory, which VASP doesn't have for meta-GGAs. So each permittivity that is labelled r²SCAN+rVV10 has that functional's structure and forces, but PBEsol's optical part and Born charges on that structure. For fields of 1 MV/cm, the atoms are relaxed at fixed strain under the field's forces on their zero-field Born charges, with the symmetry that the field leaves. Gaps are on a finer mesh through Γ. A hybrid's is for the r²SCAN+rVV10 structure, as PBEsol's gap there plus the hybrid's change from it on a coarse mesh. The dielectric-dependent hybrid is PBE0 with its share of exact exchange set to 1 over PBEsol's mean optical permittivity there.", "definitions": "Permittivities are relative and at fixed strain, for one domain with classical ions at 0 K, and have no part from moving walls, hopping defects or carriers. a, b and c are the conventional axes of the ideal rutile structure, as this cell deforms them. Where it shears them, values along a, b and c are along the three perpendicular directions that lie nearest to them. A mean is a third of the trace. A numerical range is for every force constant being 0.1 eV/Å² stiffer or softer, and a permittivity is given as over a value where a direction that carries a dipole is too flat to resolve. The permittivity between two fields is the change in electric displacement over the change in field, each applied to the relaxed cell. An axis's soft mode is the lowest transverse vibration that gives at least a tenth of the ions' permittivity along it, or else the one that gives most. Where several give about a tenth, a slight change in the forces can change which that is. Even with no strain, a film's plane can split equal vibrations, and so their share. A negative frequency is an imaginary one. A polar distortion is one that allows a polarisation which the ions on their ideal sites wouldn't, and may be only a dopant's off-centring. Shifts are from the nearest ideal sites, less the anions' mean shift. Their polarisation has no part from the electrons, and includes that of the atoms that move around a dopant or vacancy, which isn't ferroelectricity. Space groups hold within 0.012 Å, and coordinations are Hoppe's effective ones. A cell's framework is the bonds of the cations on Ti's sites, up to 1.3 times each one's mean length. The cell counts as its phase while it keeps most of the ideal framework's bonds, gains few others, and keeps roughly its shape, so it may be tilted, distorted, or rebuilt around a dopant.", "known_errors": ["Against measurements, where the first method is judged by marks that were set beforehand. In these checks alone, a cell with any polar distortion counts as having a 1/ε of 0, since none of the measured crystals is ferroelectric.", "1/ε of rutile, anatase, SnO₂ and GeO₂ at room temperature, in r²SCAN+rVV10, PBEsol and the LDA: 7 values are off by a mean 27%, 31% and 21%, or with signs −23%, −31% and −19% (mark 20%). That misses.", "1/ε of rutile, titanates and BaZrO₃ under 50 K, in r²SCAN+rVV10, PBEsol and the LDA: 6 values are off by a mean 32%, 49% and 31%, or with signs −27%, −49% and −2.7% (mark 20%). That misses.", "1/ε between undoped oxides or their axes, in r²SCAN+rVV10, PBEsol and the LDA: 20 changes are off by 23%, 24% and 26% of their mean size (mark 50%); the sign is right in 20, 20 and 20 of 20 (mark 80%). That passes. Scored again afterwards, with each polar cell's own permittivity: 20 changes are off by 24%, 26% and 26% of their mean size; the sign is right in 20, 19 and 20 of 20.", "1/ε with doping or alloying, in rutile, perovskites and MgO, where Al in rutile has only a sign, in r²SCAN+rVV10, PBEsol and the LDA: 7 changes are off by 132%, 122% and 136% of their mean size (mark 50%); the sign is right in 8, 5 and 7 of 10 (mark 80%). That misses. Scored again afterwards, with each polar cell's own permittivity: 7 changes are off by 62%, 72% and 63% of their mean size; the sign is right in 8, 6 and 7 of 10.", "Anatase's soft mode under strain, with no measurement on strained rutile, in r²SCAN+rVV10, PBEsol and the LDA: 3 changes are off by 113%, 121% and 62% of their mean size (mark 50%); the sign is right in 3, 3 and 3 of 3 (mark 100%). That misses.", "SrTiO₃'s permittivity between ±1 MV/cm at room temperature, from a fit that is probably extrapolated, and which of two directions in rutile a field lowers more, in r²SCAN+rVV10, PBEsol and the LDA: 1 value is off by 39%, 54% and 17%, or with signs 39%, 54% and 17% (mark 30%); the sign is right in 1, 1 and 1 of 1 (mark 100%). That misses.", "Undoped oxides' soft modes at room temperature, in r²SCAN+rVV10, PBEsol and the LDA: 11 values are off by a mean 17%, 27% and 15%, or with signs −14%, −27% and −9% (mark 15%). That misses.", "Lattice constants from rutile to RuO₂, IrO₂ and SnO₂, in r²SCAN+rVV10, PBEsol and the LDA: 6 changes are off by 10%, 17% and 16% of their mean size (mark 20%); the sign is right in 6, 6 and 6 of 6 (mark 100%). That passes.", "Undoped oxides' lattice constants at room temperature, in r²SCAN+rVV10, PBEsol and the LDA: 12 values are off by a mean 0.2%, 0.3% and 1.2%, or with signs −0.2%, −0.3% and −1.2% (mark 0.5%). That passes.", "Undoped oxides' optical permittivity, which for the first method is PBEsol's on its structure, in r²SCAN+rVV10, PBEsol and the LDA: 7 values are off by a mean 15%, 16% and 15%, or with signs 15%, 16% and 15% (mark 10%). That misses.", "Undoped oxides' gaps, mostly optical ones, in HSE06, the dielectric-dependent hybrid, r²SCAN+rVV10, PBEsol and the LDA: 18 values are off by a mean 8%, 6%, 29%, 42% and 40%, or with signs −2.6%, 3.0%, −29%, −42% and −40% (mark 10%); 11 changes are off by 38%, 20%, 38%, 48% and 43% of their mean size (mark 50%); the sign is right in 10, 11, 10, 9 and 10 of 11 (mark 80%). That passes.", "Undoped rutile TiO₂ is much too soft here. Its permittivity in r²SCAN+rVV10 is about 270 along a and 440 along c, against a measured 90 and 167 at room temperature, and 115 and 251 at 4 K (Samara and Peercy). So it probably turns polar too readily with strain or dopants. In PBEsol even the stress-free crystal distorts, by its vibration at (½, ½, ¼), which the real one doesn't.", "A ferroelectric cell's permittivity is that of one frozen domain. So a dopant or strain that makes it more polar can lower it here, and yet raise it at room temperature, by bringing the Curie point nearer. No such permittivity has a check against measurements.", "A finer k-mesh moved a soft mode's force constant by up to 0.1 eV/Å² in rutile, anatase and SrTiO₃, which is about 3% of a permittivity of 100, and 30% of one of 1,000. Equivalent axes can differ by as much. Four cases were repeated whole on finer meshes, which moved their gaps by under 1%.", "In the first 63 repeats in Quantum ESPRESSO, with other potentials, PBEsol's 1/ε differed by a median 3%. Soft crystals differed more: KTaO₃'s permittivity was about 330 here and 2,500 there, and BaO's 109 and 75.", "A doped cell is one arrangement, and not an average over them. So the arrangement, and the cell's shape, can decide the sign of a change, and of a trend with the share.", "The learned potential slightly favours polar forms. Of the first 135 cells that were searched again from another seed, two ended lower, by 1 and 4 meV per formula unit. "], "doubts": ["Some of these results are doubtful; see the notes after them."], "static_permittivity_normal_to_the_film": {"r²SCAN+rVV10": 346, "PBEsol": 446, "LDA": 341}, "static_permittivity_along_a_b_c": {"r²SCAN+rVV10": [236, 152, 266], "PBEsol": [224, 138, 367], "LDA": [286, 171, 232]}, "mean_static_permittivity": {"r²SCAN+rVV10": 218, "PBEsol": 243, "LDA": 230}, "principal_static_permittivities": {"r²SCAN+rVV10": [113, 159, 383], "PBEsol": [118, 146, 467], "LDA": [103, 159, 427]}, "optical_permittivity_along_a_b_c": {"PBEsol on the r²SCAN+rVV10 structure": [7.12, 6.85, 8.13], "PBEsol": [7.03, 6.75, 8.08], "LDA": [7.21, 6.92, 8.2]}, "normal to the film": {"static_permittivity's_numerical_range": {"r²SCAN+rVV10": [298, 423], "PBEsol": [370, 580], "LDA": [289, 436]}, "permittivity_between_fields_of_±1_MV_per_cm": {"r²SCAN+rVV10": 246, "PBEsol": 299, "LDA": 215}, "polarisation_gained_in_each_field_uC_per_cm2": {"r²SCAN+rVV10": [21.7, 21.7], "PBEsol": [26.37, 26.37], "LDA": [18.99, 18.99]}, "energy_stored_in_each_field_J_per_cm3": {"r²SCAN+rVV10": [7.91, 7.91], "PBEsol": [8.79, 8.79], "LDA": [7.37, 7.37]}}, "soft_mode_along_a_b_c_per_cm": {"r²SCAN+rVV10": [46, 46, 46], "PBEsol": [45, 45, 45], "LDA": [41, 41, 41]}, "its_share_of_the_ions'_permittivity": {"r²SCAN+rVV10": [0.52, 0.4, 0.19], "PBEsol": [0.48, 0.32, 0.34], "LDA": [0.59, 0.48, 0.17]}, "the_cell's_lowest_and_highest_optical_vibration_per_cm": {"PBEsol": [45, 833]}, "gap_eV": {"r²SCAN+rVV10": 2.35, "PBEsol": 1.97, "LDA": 1.95, "HSE06": 3.54, "dielectric-dependent hybrid": 3.21}, "dielectric-dependent_hybrid's_share_of_exact_exchange": 0.136, "space_group": {"r²SCAN+rVV10": "P-1", "PBEsol": "P-1", "LDA": "P-1"}, "a_b_c_A": {"r²SCAN+rVV10": [4.646, 4.474, 2.999], "PBEsol": [4.653, 4.472, 2.991], "LDA": [4.618, 4.44, 2.967]}, "angles_deg": {"r²SCAN+rVV10": [90.0, 88.8, 90.5], "PBEsol": [89.9, 88.7, 90.6], "LDA": [90.0, 88.8, 90.4]}, "volume_per_formula_unit_A3": {"r²SCAN+rVV10": 31.16, "PBEsol": 31.12, "LDA": 30.41}, "mean_polar_shift_of_Ti_along_a_b_c_A": {"r²SCAN+rVV10": [0.0, 0.0, 0.0], "PBEsol": [0.0, 0.0, 0.0], "LDA": [0.0, 0.0, 0.0]}, "as_a_film": {"normal_along_a_b_c": [0.54, 0.0, 0.84], "electrode's_a_c_A": {"r²SCAN+rVV10": [4.474, 3.161], "PBEsol": [4.472, 3.154], "LDA": [4.44, 3.14]}, "strain_of_a_c_that_sets_the_plane_percent": {"r²SCAN+rVV10": [-3.18, 5.83], "PBEsol": [-3.42, 5.98], "LDA": [-3.2, 6.23]}, "mean_stress_in_the_plane_GPa": {"r²SCAN+rVV10": -6.4, "PBEsol": -6.6, "LDA": -6.1}, "energy_over_the_stress-free_cell_meV_per_formula_unit": {"r²SCAN+rVV10": 24.0, "PBEsol": 27.7, "LDA": 22.2}}, "what_explains_them_in_r²SCAN+rVV10": {"by_element": {"Ti": {"mean_bond_A": 1.947, "shortest_bond_A": 1.894, "coordination": 5.9, "largest_shift_A": 0.1, "mean_PBEsol_born_charge_along_a_b_c_e": [6.36, 6.02, 7.37]}, "Hf": {"mean_bond_A": 2.047, "shortest_bond_A": 2.027, "coordination": 6.0, "largest_shift_A": 0.0, "mean_PBEsol_born_charge_along_a_b_c_e": [6.13, 5.77, 7.03]}, "O": {"largest_shift_A": 0.14, "mean_PBEsol_born_charge_along_a_b_c_e": [-3.16, -2.99, -3.66]}}, "framework's_bonds": {"ideal": 48, "lost": 0, "new": 0}, "valence_edge": {"over_the_mean_potential_at_the_oxygen_cores_eV": 122.69, "elements'_shares": {"O": 0.98}}, "conduction_edge": {"over_the_mean_potential_at_the_oxygen_cores_eV": 125.03, "elements'_shares": {"Ti": 0.94}}}, "changes": {"from": "rutile TiO₂ with 1 Hf for Ti in 8 formula units, stress-free", "1000 over the mean static permittivity": {"r²SCAN+rVV10": -0.4, "PBEsol": 0.0, "LDA": -0.9, "methods_agree_on_the_sign": "too close to tell"}, "the gap, in eV": {"r²SCAN+rVV10": 0.01, "PBEsol": -0.02, "LDA": 0.01, "HSE06": 0.0, "dielectric-dependent hybrid": -0.02, "methods_agree_on_the_sign": "too close to tell"}}, "r²SCAN+rVV10_structure": {"cell_A": [[4.623, 4.456, -0.166], [4.664, -4.491, -0.167], [-4.982, 0.012, -5.822]], "fractional_positions": {"Ti": "0.3799 0.8928 0.7586; 0.8701 0.3572 0.7414; 0.2503 0.2588 0.5022; 0.6250 0.1250 0.2500; 0.9997 0.9912 0.9978; 0.7523 0.7391 0.5027; 0.4977 0.5109 0.9973", "Hf": "0.1250 0.6250 0.2500", "O": "0.3834 0.1786 0.7469; 0.3632 0.5720 0.7492; 0.0567 0.7681 0.5154; 0.4607 0.7486 0.5190; 0.1127 0.3135 0.2512; 0.1373 0.9365 0.2488; 0.1933 0.4819 0.9846; 0.8666 0.0714 0.7531; 0.8868 0.6780 0.7508; 0.5517 0.2581 0.4950; 0.9448 0.2377 0.4976; 0.6337 0.4297 0.2489; 0.3052 0.0123 0.0024; 0.6983 0.9919 0.0050; 0.6163 0.8203 0.2511; 0.7893 0.5014 0.9810"}}, "notes_on_the_results": {"doubts": ["In PBEsol and the LDA a vibration that carries a dipole is so soft that the static permittivity normal to the film is uncertain by more than 20%.", "The dopants have one of several orientations to the film, the same at every strain. In the stress-free cell, PBEsol's permittivity is 251 normal to this plane, and 251 to 320 over the planes that are equivalent without dopants or distortions."]}, "run_times": ["a search with the learned potential PET-MAD, 3 runs (12 to 24 atoms): 35 to 104 s each on 16 vCPUs (AMD EPYC).", "PBEsol relaxation in VASP, 6 runs (12 to 24 atoms): 155 to 441 s each on 16 vCPUs (AMD EPYC, Intel Xeon).", "PBEsol forces on displaced atoms in VASP, 10 runs (24 atoms): 677 to 1,321 s each on 16 vCPUs (AMD EPYC, Intel Xeon).", "r²SCAN+rVV10 relaxation in VASP, 4 runs (12 to 24 atoms): 759 to 1,241 s each on 16 vCPUs (AMD EPYC).", "PBEsol permittivity and Born charges by perturbation theory in VASP, 3 runs (24 atoms): 1,056 to 1,205 s each on 16 vCPUs (AMD EPYC, Intel Xeon).", "r²SCAN+rVV10 forces on displaced atoms in VASP, 9 runs (24 atoms): 422 to 974 s each on 16 vCPUs (AMD EPYC, Intel Xeon).", "r²SCAN+rVV10 relaxation under constant forces in VASP, 3 runs (24 atoms): 1,218 to 1,682 s each on 16 vCPUs (AMD EPYC).", "r²SCAN+rVV10 levels on a fine mesh in VASP (24 atoms): 558 s on 16 vCPUs (AMD EPYC).", "PBEsol relaxation under constant forces in VASP (24 atoms): 762 s on 16 vCPUs (AMD EPYC).", "PBEsol levels on a fine mesh in VASP, 3 runs (24 atoms): 166 to 225 s each on 16 vCPUs (AMD EPYC, Intel Xeon).", "LDA relaxation in VASP, 3 runs (12 to 24 atoms): 314 to 499 s each on 16 vCPUs (AMD EPYC, Intel Xeon).", "LDA forces on displaced atoms in VASP, 5 runs (24 atoms): 447 to 777 s each on 16 vCPUs (AMD EPYC, Intel Xeon).", "LDA permittivity and Born charges by perturbation theory in VASP (24 atoms): 1,194 s on 16 vCPUs (AMD EPYC).", "LDA relaxation under constant forces in VASP (24 atoms): 401 s on 16 vCPUs (Intel Xeon).", "LDA levels on a fine mesh in VASP (24 atoms): 370 s on 16 vCPUs (AMD EPYC).", "HSE06 single point in VASP, 2 runs (24 atoms): 901 to 1,185 s each on 32 vCPUs (AMD EPYC).", "dielectric-dependent hybrid single point in VASP (24 atoms): 650 s on 32 vCPUs (AMD EPYC)."]}